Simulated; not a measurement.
{"formula": "BaI2", "space_group": "P-62m", "property": "Seebeck coefficient against doping and temperature", "of": {"carriers": "holes"}, "method": {"name": "Boltzmann equation at a constant relaxation time, on HSE06's bands with spin–orbit coupling, as our own script fitted them to its levels and r²SCAN's", "program": "The DFT code and BoltzTraP2 26.3.1", "known_error": "In our only tests with gaps over 1 eV in r²SCAN, on three oxides and TiCoSb, whose gaps reach 2.2 eV, it fell short of all 14 measured coefficients, typically by a third."}, "notes": ["BoltzTraP2 interpolated the bands from 46 k-points that symmetry leaves distinct, and misses further points near the edges by about 3 meV.", "Each mass is that of one parabolic band with as many holes and the same conductivity or Seebeck coefficient.", "The values without an axis are for grains of all orientations side by side.", "While one sign of carrier conducts, the coefficient depends on how the relaxation time changes with energy, and not on its length. The second set of values has scattering in proportion to the density of states, which in doped crystals missed measurements by more, nearly always falling short, and sometimes had the wrong sign.", "The highest power factor is sought among the dopings of 10¹⁷ to 10²¹ per cm³ that give the coefficient the carriers' own sign, and leave the Fermi level within 0.5 eV of the gap.", "Doping only moves the Fermi level in the static crystal's bands, which is crude at 10²¹ per cm³. Phonon drag and polarons are left out, and whether the crystal can be so doped or so heated isn't calculated.", "The remaining notes are on the crystal's structure and ground state.", "The gap of a halide in r²SCAN+rVV10 is typically 25 to 35% too narrow, by our tests.", "With spin–orbit coupling a gap in r²SCAN+rVV10 is usually too narrow, so it needn't be nearer the real one than the gap without."], "values": {"net_doping_per_cm3": [1e+18, 1e+19, 1e+20, 1e+21], "seebeck_coefficient_microvolt_per_K": {"300 K": [597, 400, 215, 60], "600 K": [682, 484, 288, 102], "900 K": [724, 526, 328, 137]}, "seebeck_coefficient_with_scattering_by_density_of_states_microvolt_per_K": {"300 K": [497, 305, 147, 27], "600 K": [618, 420, 230, 60], "900 K": [671, 473, 277, 93]}, "seebeck_coefficient_by_axis_microvolt_per_K": {"a": {"300 K": [601, 404, 216, 55], "600 K": [680, 482, 285, 95], "900 K": [722, 524, 326, 136]}, "c": {"300 K": [590, 394, 211, 69], "600 K": [686, 488, 293, 112], "900 K": [727, 529, 331, 137]}}, "conductivity_over_relaxation_time_1e18_per_ohm_m_s": {"300 K": [0.019, 0.19, 1.9, 16], "600 K": [0.016, 0.16, 1.6, 13], "900 K": [0.013, 0.13, 1.3, 11]}, "conductivity_over_relaxation_time_by_axis_1e18_per_ohm_m_s": {"a": {"300 K": [0.018, 0.18, 1.8, 15], "600 K": [0.015, 0.15, 1.5, 12], "900 K": [0.012, 0.12, 1.2, 9.8]}, "c": {"300 K": [0.022, 0.22, 2.1, 18], "600 K": [0.019, 0.19, 1.9, 16], "900 K": [0.016, 0.16, 1.5, 13]}}, "fermi_level_below_the_valence_band_top_eV": {"300 K": [-0.1, -0.04, 0.03, 0.15], "600 K": [-0.28, -0.16, -0.03, 0.13], "900 K": [-0.48, -0.3, -0.12, 0.1]}, "conductivity_mass_in_electron_masses": {"300 K": [1.5, 1.5, 1.5, 1.7], "600 K": [1.7, 1.7, 1.7, 2.1], "900 K": [2.1, 2.1, 2.2, 2.6]}, "seebeck_mass_in_electron_masses": {"300 K": [2.2, 2.2, 2.3, 2.0], "600 K": [2.2, 2.2, 2.1, 1.8], "900 K": [2.0, 2.0, 2.0, 1.8]}, "highest_power_factor_over_relaxation_time_1e10_W_per_m_K2_s": {"300 K": 10, "600 K": 18, "900 K": 22}, "doping_at_that_power_factor_per_cm3": {"300 K": 3e+20, "600 K": 4e+20, "900 K": 5e+20}, "seebeck_coefficient_at_that_power_factor_microvolt_per_K": {"300 K": 140, "600 K": 174, "900 K": 186}, "gap_of_these_bands_eV": 3.5}, "structure": {"cell": {"a": 9.151, "c": 5.142}, "sites": [["Ba", "1a", 0, 0, 0], ["Ba", "2d", "1/3", "2/3", 0.5], ["I", "3f", 0.4072, 0, 0], ["I", "3g", 0.7431, 0, 0.5]], "relaxed_in": "r²SCAN+rVV10", "starting_structure": "a calculated one from the Materials Project"}, "ground_state": {"method": "r²SCAN+rVV10", "program": "dft", "energy_above_hull_meV_per_atom": 0, "magnetic_order": "none"}, "notes_on_the_results": {"notes": ["The bands are r²SCAN's, corrected by a fit to HSE06's own levels at 36 k-points. Near the edges the fit misses a point that is left out of it by about 1 meV, on average.", "The bands have a gap of 3.50 eV, against a gap of 3.06 eV in r²SCAN with spin–orbit coupling.", "Within 0.3 eV of their top, the valence bands have maxima at Γ (one valley) and at Γ (one valley, 0.04 eV lower)."]}, "run_times": {"this_property": ["r²SCAN single point, 2 runs (9 atoms): 14 s (45 k-points) and 18 s (128 k-points) on 4 vCPUs (AMD EPYC).", "r²SCAN single point with band energies, 2 runs (9 atoms, 45 k-points): 15 s (bands at 9 k-points) and 34 s (bands at 45 k-points) on 4 vCPUs (AMD EPYC).", "r²SCAN+SOC single point with band energies, 4 runs (9 atoms, 45 k-points): from 12 s (bands at 5 k-points) to 32 s (bands at 44 k-points) on 16 vCPUs (AMD EPYC), summing to 78 s.", "r²SCAN+SOC single point with band energies (9 atoms, 45 k-points, bands at 1 k-point): 25 s on 4 vCPUs (AMD EPYC).", "Gaussian-process model of a hybrid's correction to the bands, 3 runs: 1 to 2 s each on 4 vCPUs (AMD EPYC), summing to 4 s.", "HSE06+SOC single point with band energies, 3 runs (9 atoms, 16 k-points, light settings): from 2.6 min (bands at 9 k-points) to 5.2 min (bands at 12 k-points) on 32 vCPUs (AMD EPYC), summing to 11 min.", "BoltzTraP2, band interpolation and Boltzmann transport (9 atoms, 22 bands, 46 irreducible k-points): 5 s on 4 vCPUs (AMD EPYC).", "BoltzTraP2, band interpolation and search for valleys (9 atoms, 22 bands, 46 irreducible k-points): 2 s on 4 vCPUs (AMD EPYC).", "Together these used 6.1 vCPU-hours."]}}